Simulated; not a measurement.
{"subject": "A step of wet etching: the Si–Si bond of Si(OH)₃–SiH₂SiH₃, attacked in water by HF, with 3 further water molecules", "context": "The cluster is a free molecule that stands for one site of silicon, with no lattice to hold it. The etchant is met in dilute HF. Clusters and etchants are crossed systematically, so this needn't be a workable etch, and one step's rate isn't a film's etch rate.", "cluster_smiles": "O[Si:1](O)(O)[SiH2:2][SiH3]", "etchant_smiles": "[FH:3]", "numbered_atoms": "1 is the centre, 2 leaves it, and 3 or an atom like it attacks. Protons on N, O, S and halogens are free to move, so the names are of the starting forms.", "total_charge": 0, "method": {"search": "A learned potential (OrbMol-v2), with a correction for the solvent that we fitted to DFT, searched at random for the complexes, intermediates and saddles, with protons passing directly or by way of the other molecules. It kept only paths on which the named etchant breaks the named bond, though a water may bind the centre too, and which leave the cluster's other bonds whole. So an attack by another of the molecules, on another bond or on a capping group may be faster. Most of that search ran on a quicker network that we taught to copy the potential, which then refined the lowest. All structures are closed shells, so no path by way of radicals, or of the solid's own electrons and holes, was searched.", "structures_and_vibrations": "B3LYP-D4 in PySCF, in a C-PCM continuum of water with SMD's radii (but at least 2 Å for metals), then converged the lowest candidates, followed each saddle downhill to both its ends by relaxations in short steps, and gave the vibrations, by differences of its forces. Its basis is def2-SVP on H to F, and def2-TZVP on heavier atoms without the main groups' f functions, with diffuse functions on N, chalcogens and halogens. Every structure, vibration and energy here is from DFT or beyond. ", "energies": "Final energies are single points by PySCF, in the def2-TZVPD basis with density fitting, in SMD's continuum of water at 25 °C, with SMD18's radii for Br and I and at least 2 Å for each metal. Elements past Kr have def2's scalar-relativistic core potentials, and there is no other relativity, no spin–orbit coupling and no counterpoise correction. The second continuum is C-PCM, with 1.2 times the van der Waals radii (1.32 Å for H, and at least 2.4 Å for metals) and no surface tensions. The values in a vacuum are on the same structures. There most ions with two or more negative charges don't bind their last electrons, which only the basis holds in. CCSD(T) is a composite estimate of its basis limit in a vacuum, with ωB97M-V's solvation energy added: Hartree–Fock in quadruple zeta, MP2's correlation extrapolated from triple and quadruple zeta (both by PySCF), and Psi4's DLPNO-CCSD(T) less its local MP2 in triple zeta, with its normal cut-offs, but for a tight one on pairs and looser ones on triples. The bases are jun-cc-pV(n+d)Z for H, B to F and Al to Cl, cc-pwCVnZ for the d block, and aug-cc-pwCVnZ less its highest diffuse shell for the heavier p block, with core potentials from Cu on. The d block's outer cores and the heavier p block's d shells are correlated, and other cores are frozen. On 14 small reactions of ours, the local approximation was 0.014 eV (0.6% of their mean size) from canonical CCSD(T) on average, and at most 0.04 eV (3%), and bound every complex a little too weakly.", "charges_and_bond_orders": "Charges, Wiberg's bond orders (both in intrinsic atomic orbitals) and frontier levels are ωB97M-V's in SMD. Atoms are numbered by their lines in that point's own structure, and angles are in degrees.", "free_energies": "A free energy adds to each method's energy the zero-point and thermal terms of a rigid rotor and harmonic oscillator, with Grimme's free-rotor entropy for soft modes, at 1 mol/L. Each state is the lowest arrangement that was found for it, with no symmetry number or entropy of conformers, so values are for one bond. Changes of conformer and of hydrogen bonds, the moves of protons away from an intermediate's centre or within the reactants' and products' complexes, and a metal's uptake of water are all taken to be fast.", "barriers_and_rates": "The barrier is the largest rise in free energy along the path, from the separate reactants, their complex, or any intermediate that is reached before that rise's top. B3LYP-D4, with estimated thermal terms, judges which minima off the path are so reached. But where such a minimum seemed deep enough to raise the barrier, and its way in lay within about 30 kJ/mol of that top, ωB97M-V at 25 °C settles it for all methods. Every method's barrier is along the path that is lowest by ωB97M-V, which needn't be its own lowest. Rates are Eyring's, with no tunnelling or recrossing. The continuum is that of pure water at 25 °C at every temperature, which is a rough stand-in for a hot or concentrated bath, and its own entropy is counted in the energy. Bringing molecules together costs a gas's entropy here, so a barrier from the separate reactants probably grows too fast with temperature, by roughly 15 kJ/mol in 100 K, and these rates give no reliable activation energy."}, "known_errors": "These calculations missed their check against measurements, in every method. On 31 measured rates of molecules in water, ωB97M-V's barriers are 13 kJ/mol (17%) off on average, which is over a hundredfold in rate. It orders 49 of 53 clearly different pairs of molecules' rates rightly, but its differences are about as far off as the measured ones are large. Against 19 etch rates of Si, Ge and their compounds, each taken as one site's barrier, it's 27 kJ/mol (30%) off, and orders only 16 of 21 clear pairs rightly, so it doesn't predict selectivities. Its 22 activation energies are 30 kJ/mol (51%) too low on average. No molecule tested an oxidation, fluoride's attack on Si, or any bond of Si or Ge but Si–O, and nothing tested HfO₂, ZrO₂, a low-k film or any III–V compound but AlN. For Si–Si and Si–H bonds, ωB97M-V's barriers are 4 kJ/mol (5%) off on average against five etch rates of silicon, in baths with no oxidant. In our own tests, three new searches in place of the one, with an earlier and less thorough way of following them up, moved 102 barriers by 4 kJ/mol (6%) on average, 13 of them by over 10, and by at most 26. Converging and vibrating the structures again in a triple-zeta basis on every atom moved 21 smaller cases' barriers by 1.2 kJ/mol (1.4%) on average, and by at most 4. The forces leave out the grid's response. Adding it, on a finer grid, moved 34 structures' free energies by 0.3 kJ/mol on average (0.4% of a typical barrier), and by at most 3.", "separate_reactants": {"about": "The zero of every level is the cluster alone at 1 mol/L, and the etchant together with its waters at 1 mol/L, each in the continuum.", "cluster": {"centre": "Si2", "centre's_charge": 1.58, "centre's_neighbours": [{"atoms": "Si2–Si5", "group": "SiH₂(Si), which leaves", "length_ang": 2.338, "bond_order": 0.89, "charge": 0.1}, {"atoms": "Si2–O1", "group": "OH", "length_ang": 1.652, "bond_order": 0.74, "charge": -0.91, "hydrogen_bonds_accepted": 0, "angle_from_the_leaving_atom": 114}, {"atoms": "Si2–O3", "group": "OH", "length_ang": 1.648, "bond_order": 0.73, "charge": -0.92, "hydrogen_bonds_accepted": 0, "angle_from_the_leaving_atom": 113}, {"atoms": "Si2–O4", "group": "OH", "length_ang": 1.645, "bond_order": 0.76, "charge": -0.91, "hydrogen_bonds_accepted": 0, "angle_from_the_leaving_atom": 106}], "highest_filled_eV": -9.724, "lowest_empty_eV": 0.733}, "etchant_with_its_waters": {"molecules": "HF + 3 H₂O", "highest_filled_eV": -11.694}}, "mechanism": "associative: the centre takes a new group, and the bond breaks afterwards", "lowest_path_found": [{"point": "the reactants' complex", "molecules": "Si₃H₈O₃ + HF + 3 H₂O", "free_energy_at_25_C_kJ_per_mol": {"ωB97M-V": 19.9, "PBE0-D3(BJ)": 14.2, "r²SCAN-D4": 13.3, "LC-ωPBE-D3(BJ)": 19.3, "CCSD(T)": 22.6, "ωB97M-V in C-PCM": 19.6}, "energy_without_thermal_terms_by_ωB97M-V_kJ_per_mol": -34.6, "centre": "Si2", "centre's_charge": 1.54, "centre's_neighbours": [{"atoms": "Si2–Si5", "group": "SiH₂(Si), which leaves", "length_ang": 2.337, "bond_order": 0.91, "charge": 0.12}, {"atoms": "Si2–O1", "group": "OH", "length_ang": 1.669, "bond_order": 0.69, "charge": -0.88, "hydrogen_bonds_accepted": 1, "angle_from_the_leaving_atom": 113}, {"atoms": "Si2–O3", "group": "OH", "length_ang": 1.639, "bond_order": 0.79, "charge": -0.93, "hydrogen_bonds_accepted": 0, "angle_from_the_leaving_atom": 107}, {"atoms": "Si2–O4", "group": "OH", "length_ang": 1.635, "bond_order": 0.78, "charge": -0.93, "hydrogen_bonds_accepted": 0, "angle_from_the_leaving_atom": 109}]}, {"point": "saddle 1", "what": "Between the two ends of its descents, Si2–F7 forms.", "unstable_mode_per_cm": "139i", "that_mode_mostly_changes": ["Si2–F7"], "free_energy_at_25_C_kJ_per_mol": {"ωB97M-V": 50.9, "PBE0-D3(BJ)": 53.5, "r²SCAN-D4": 47.2, "LC-ωPBE-D3(BJ)": 53.3, "CCSD(T)": 62.5, "ωB97M-V in C-PCM": 61.5}, "energy_without_thermal_terms_by_ωB97M-V_kJ_per_mol": -11.5, "centre": "Si2", "centre's_charge": 1.56, "centre's_neighbours": [{"atoms": "Si2–Si5", "group": "SiH₂(Si), which leaves", "length_ang": 2.337, "bond_order": 0.88, "charge": 0.1}, {"atoms": "Si2–O1", "group": "OH", "length_ang": 1.665, "bond_order": 0.72, "charge": -0.92, "hydrogen_bonds_accepted": 0, "angle_from_the_leaving_atom": 118}, {"atoms": "Si2–O3", "group": "OH", "length_ang": 1.68, "bond_order": 0.69, "charge": -0.88, "hydrogen_bonds_accepted": 1, "angle_from_the_leaving_atom": 117}, {"atoms": "Si2–O4", "group": "OH", "length_ang": 1.699, "bond_order": 0.65, "charge": -0.95, "hydrogen_bonds_accepted": 0, "angle_from_the_leaving_atom": 104}, {"atoms": "Si2–F7", "group": "F", "length_ang": 2.16, "bond_order": 0.21, "charge": -0.64, "hydrogen_bonds_accepted": 1, "angle_from_the_leaving_atom": 79}]}, {"point": "intermediate 1", "what": "an adduct", "molecules": "Si₃H₈O₃F⁻ + H₃O⁺ + 2 H₂O", "free_energy_at_25_C_kJ_per_mol": {"ωB97M-V": 35.8, "PBE0-D3(BJ)": 34.4, "r²SCAN-D4": 26.2, "LC-ωPBE-D3(BJ)": 38.6, "CCSD(T)": 43.2, "ωB97M-V in C-PCM": 38.2}, "energy_without_thermal_terms_by_ωB97M-V_kJ_per_mol": -34.4, "centre": "Si2", "centre's_charge": 1.57, "centre's_neighbours": [{"atoms": "Si2–Si5", "group": "SiH₂(Si), which leaves", "length_ang": 2.353, "bond_order": 0.86, "charge": 0.09}, {"atoms": "Si2–O1", "group": "OH", "length_ang": 1.694, "bond_order": 0.67, "charge": -0.87, "hydrogen_bonds_accepted": 1, "angle_from_the_leaving_atom": 120}, {"atoms": "Si2–O3", "group": "OH", "length_ang": 1.8, "bond_order": 0.51, "charge": -0.85, "hydrogen_bonds_accepted": 1, "angle_from_the_leaving_atom": 93}, {"atoms": "Si2–O4", "group": "OH", "length_ang": 1.695, "bond_order": 0.68, "charge": -0.87, "hydrogen_bonds_accepted": 1, "angle_from_the_leaving_atom": 123}, {"atoms": "Si2–F7", "group": "F", "length_ang": 1.76, "bond_order": 0.46, "charge": -0.66, "hydrogen_bonds_accepted": 0, "angle_from_the_leaving_atom": 89}]}, {"point": "saddle 2", "what": "Between the two ends of its descents, Si2–Si5 breaks.", "unstable_mode_per_cm": "69i", "that_mode_mostly_changes": ["Si2–Si5"], "free_energy_at_25_C_kJ_per_mol": {"ωB97M-V": 64.8, "PBE0-D3(BJ)": 65.6, "r²SCAN-D4": 59.7, "LC-ωPBE-D3(BJ)": 84.9, "CCSD(T)": 75.2, "ωB97M-V in C-PCM": 73.7}, "energy_without_thermal_terms_by_ωB97M-V_kJ_per_mol": 8.9, "centre": "Si2", "centre's_charge": 1.94, "centre's_neighbours": [{"atoms": "Si2–Si5", "group": "SiH₂(Si), which leaves", "length_ang": 3.288, "bond_order": 0.19, "charge": -0.36}, {"atoms": "Si2–O1", "group": "OH", "length_ang": 1.633, "bond_order": 0.77, "charge": -0.9, "hydrogen_bonds_accepted": 0, "angle_from_the_leaving_atom": 81}, {"atoms": "Si2–O3", "group": "OH", "length_ang": 1.647, "bond_order": 0.72, "charge": -0.87, "hydrogen_bonds_accepted": 1, "angle_from_the_leaving_atom": 80}, {"atoms": "Si2–O4", "group": "OH", "length_ang": 1.647, "bond_order": 0.72, "charge": -0.87, "hydrogen_bonds_accepted": 1, "angle_from_the_leaving_atom": 81}, {"atoms": "Si2–F7", "group": "F", "length_ang": 1.618, "bond_order": 0.59, "charge": -0.6, "hydrogen_bonds_accepted": 0, "angle_from_the_leaving_atom": 179}]}, {"point": "intermediate 2", "what": "an intermediate with the bond broken and a new group on the centre", "molecules": "SiH₃O₃F + Si₂H₅⁻ + H₃O⁺ + 2 H₂O", "free_energy_at_25_C_kJ_per_mol": {"ωB97M-V": 45.7, "PBE0-D3(BJ)": 45.7, "r²SCAN-D4": 38.4, "LC-ωPBE-D3(BJ)": 66.8, "CCSD(T)": 54.9, "ωB97M-V in C-PCM": 60.1}, "energy_without_thermal_terms_by_ωB97M-V_kJ_per_mol": -9.4, "centre": "Si2", "centre's_charge": 2.0, "centre's_neighbours": [{"atoms": "Si2–Si5", "group": "SiH₂(Si), which leaves", "length_ang": 4.088, "bond_order": 0, "charge": -0.29}, {"atoms": "Si2–O1", "group": "OH", "length_ang": 1.616, "bond_order": 0.79, "charge": -0.93, "hydrogen_bonds_accepted": 0, "angle_from_the_leaving_atom": 90}, {"atoms": "Si2–O3", "group": "OH", "length_ang": 1.631, "bond_order": 0.75, "charge": -0.91, "hydrogen_bonds_accepted": 1, "angle_from_the_leaving_atom": 46}, {"atoms": "Si2–O4", "group": "OH", "length_ang": 1.624, "bond_order": 0.77, "charge": -0.91, "hydrogen_bonds_accepted": 0, "angle_from_the_leaving_atom": 87}, {"atoms": "Si2–F7", "group": "F", "length_ang": 1.613, "bond_order": 0.62, "charge": -0.59, "hydrogen_bonds_accepted": 0, "angle_from_the_leaving_atom": 150}], "imaginary_modes_counted_as_real_per_cm": ["25i", "10i"]}, {"point": "saddle 3", "what": "Between the two ends of its descents, H12 moves from O3 to Si5 and H23 moves from O9 to O3.", "unstable_mode_per_cm": "462i", "that_mode_mostly_changes": ["Si5–H12", "O3–H12"], "free_energy_at_25_C_kJ_per_mol": {"ωB97M-V": 49.0, "PBE0-D3(BJ)": 45.3, "r²SCAN-D4": 33.5, "LC-ωPBE-D3(BJ)": 65.3, "CCSD(T)": 59.2, "ωB97M-V in C-PCM": 57.5}, "energy_without_thermal_terms_by_ωB97M-V_kJ_per_mol": 3.5, "centre": "Si2", "centre's_charge": 1.99, "centre's_neighbours": [{"atoms": "Si2–Si5", "group": "SiH₂(Si), which leaves", "length_ang": 3.966, "bond_order": 0, "charge": -0.21}, {"atoms": "Si2–O1", "group": "OH", "length_ang": 1.616, "bond_order": 0.79, "charge": -0.94, "hydrogen_bonds_accepted": 0, "angle_from_the_leaving_atom": 82}, {"atoms": "Si2–O3", "group": "OH", "length_ang": 1.624, "bond_order": 0.76, "charge": -0.92, "hydrogen_bonds_accepted": 1, "angle_from_the_leaving_atom": 47}, {"atoms": "Si2–O4", "group": "OH", "length_ang": 1.63, "bond_order": 0.77, "charge": -0.91, "hydrogen_bonds_accepted": 0, "angle_from_the_leaving_atom": 158}, {"atoms": "Si2–F7", "group": "F", "length_ang": 1.615, "bond_order": 0.61, "charge": -0.59, "hydrogen_bonds_accepted": 0, "angle_from_the_leaving_atom": 88}], "other_changing_bonds": [{"atoms": "O3–H12", "length_ang": 1.13, "bond_order": 0.5}, {"atoms": "O3–H23", "length_ang": 1.485, "bond_order": 0.2}, {"atoms": "Si5–H12", "length_ang": 1.965, "bond_order": 0.39}, {"atoms": "O9–H23", "length_ang": 1.042, "bond_order": 0.62}]}, {"point": "the products' complex", "molecules": "SiH₃O₃F + Si₂H₆ + 3 H₂O", "free_energy_at_25_C_kJ_per_mol": {"ωB97M-V": -110.2, "PBE0-D3(BJ)": -87.9, "r²SCAN-D4": -102.9, "LC-ωPBE-D3(BJ)": -92.9, "CCSD(T)": -108.0, "ωB97M-V in C-PCM": -109.9}, "energy_without_thermal_terms_by_ωB97M-V_kJ_per_mol": -166.2, "centre": "Si2", "centre's_charge": 1.99, "centre's_neighbours": [{"atoms": "Si2–Si5", "group": "SiH₃(Si), which leaves", "length_ang": 4.265, "bond_order": 0, "charge": 0.38}, {"atoms": "Si2–O1", "group": "OH", "length_ang": 1.629, "bond_order": 0.77, "charge": -0.94, "hydrogen_bonds_accepted": 0}, {"atoms": "Si2–O3", "group": "OH", "length_ang": 1.622, "bond_order": 0.77, "charge": -0.94, "hydrogen_bonds_accepted": 0}, {"atoms": "Si2–O4", "group": "OH", "length_ang": 1.625, "bond_order": 0.77, "charge": -0.93, "hydrogen_bonds_accepted": 0}, {"atoms": "Si2–F7", "group": "F", "length_ang": 1.606, "bond_order": 0.62, "charge": -0.59, "hydrogen_bonds_accepted": 0}]}], "barrier": {"at_25_C_kJ_per_mol": {"ωB97M-V": 64.8, "PBE0-D3(BJ)": 65.6, "r²SCAN-D4": 59.7, "LC-ωPBE-D3(BJ)": 84.9, "CCSD(T)": 75.2, "ωB97M-V in C-PCM": 73.7}, "range_over_the_methods_kJ_per_mol": 25.2, "that_range_as_percent_of_ωB97M-V's_barrier": 39, "by_ωB97M-V_it_runs": "from the separate reactants to saddle 2", "its_parts_by_ωB97M-V_kJ_per_mol": {"energy_in_a_vacuum": 54.4, "the_continuum": -45.5, "zero_point_energy": 5.6, "thermal_enthalpy": -0.9, "minus_T_times_entropy": 51.2}, "the_same_rise_by_the_structures'_B3LYP-D4_kJ_per_mol": 85.9}, "rates": [{"celsius": 25, "barrier_by_ωB97M-V_kJ_per_mol": 64.8, "log10_of_the_rate_per_second_with_1_mol_per_L_of_etchant": {"ωB97M-V": 1.4, "PBE0-D3(BJ)": 1.3, "r²SCAN-D4": 2.3, "LC-ωPBE-D3(BJ)": -2.1, "CCSD(T)": -0.4, "ωB97M-V in C-PCM": -0.1}, "log10_of_the_dilute_rate_constant_from_the_separate_reactants_by_ωB97M-V_L_per_mol_s": 1.4}, {"celsius": 80, "barrier_by_ωB97M-V_kJ_per_mol": 75.1, "log10_of_the_rate_per_second_with_1_mol_per_L_of_etchant": {"ωB97M-V": 1.8, "PBE0-D3(BJ)": 1.6, "r²SCAN-D4": 2.5, "LC-ωPBE-D3(BJ)": -1.2, "CCSD(T)": 0.2, "ωB97M-V in C-PCM": 0.4}}], "net_reaction": {"about": "That bond's reaction with the neutral reagent, between separate molecules in the continuum with no explicit water, each at 1 mol/L but for water, which is pure. Against eight measured equilibria, ωB97M-V's net reactions are 28 kJ/mol (109%) too favourable for the four in which HF replaces a borate's OH, and 6 (47%) off on average for the rest. Against the NBS tables (Wagman et al., J. Phys. Chem. Ref. Data 11, Suppl. 2, 1982), ωB97M-V in SMD hydrates a lone HF 14 kJ/mol (43%) too weakly, and a water 4 kJ/mol (16%) too strongly, which by itself makes the side with HF too high.", "smiles": "F + O[Si](O)(O)[SiH2][SiH3] >> O[Si](O)(O)F + [SiH3][SiH3]", "free_energy_at_25_C_kJ_per_mol": {"ωB97M-V": -160.7, "PBE0-D3(BJ)": -139.9, "r²SCAN-D4": -157.8, "LC-ωPBE-D3(BJ)": -145.6, "CCSD(T)": -158.2, "ωB97M-V in C-PCM": -162.2}, "energy_without_thermal_terms_by_ωB97M-V_kJ_per_mol": -148.6}, "other_saddles_or_held_points": {"about": "These are the structures' own B3LYP-D4 energies, with no thermal terms, above the reactants' complex. None is on the paths above.", "list": [{"between": ["the reactants' complex", "an adduct"], "is_a_saddle": true, "energy_kJ_per_mol": 52.3, "changing_bonds_ang": ["O–H 1.58", "Si–F 1.90", "F–H 1.49", "O–H 1.29", "O–H 1.14"]}, {"between": ["the products' complex", "intermediate 1"], "is_a_saddle": true, "energy_kJ_per_mol": 86.2, "changing_bonds_ang": ["Si–Si 3.13"]}]}, "starts_in_the_search": 8304, "series": ["Si(OH)₃ bound to a larger piece of Si or SiGe, in which what changes is the group that leaves", "Si(OH)₃–SiH₂SiH₃ with each etchant"], "structures_ang": {"the separate cluster": ["O 2.180 -1.442 1.028", "Si 0.736 -1.077 0.314", "O 0.755 -1.881 -1.124", "O -0.550 -1.657 1.159", "Si 0.355 1.218 0.075", "Si -1.816 1.580 -0.737", "H 2.415 -1.001 1.859", "H 1.518 -1.772 -1.714", "H -0.587 -2.600 1.388", "H 0.531 1.905 1.384", "H 1.355 1.771 -0.880", "H -2.069 3.025 -0.982", "H -2.816 1.085 0.245", "H -2.006 0.845 -2.016"], "the reactants' complex": ["O -0.082 1.972 -0.399", "Si -0.773 0.461 -0.246", "O -0.794 0.008 1.329", "O 0.139 -0.513 -1.190", "Si -2.978 0.393 -1.018", "Si -3.900 -1.715 -0.556", "F 1.376 0.431 2.809", "O 2.280 -1.923 -0.247", "O 2.669 2.193 -0.547", "O 3.104 0.232 1.208", "H -0.489 2.709 0.084", "H -0.005 0.166 1.905", "H 0.901 -1.029 -0.829", "H -3.785 1.451 -0.350", "H -3.007 0.646 -2.485", "H -3.076 -2.779 -1.190", "H -3.919 -1.950 0.912", "H -5.291 -1.831 -1.068", "H 2.183 0.347 2.085", "H 2.866 -2.239 -0.954", "H 2.059 -2.712 0.274", "H 1.683 2.209 -0.531", "H 2.945 3.071 -0.245", "H 3.001 0.989 0.561", "H 2.894 -0.585 0.688"], "saddle 1": ["O -1.649 1.961 -1.825", "Si -0.170 1.222 -1.621", "O 0.148 -0.126 -2.571", "O 0.769 2.299 -2.541", "Si 0.808 1.287 0.500", "Si -0.787 1.658 2.180", "F -1.399 -0.188 -0.542", "O 1.166 -2.477 -1.615", "O -0.653 -2.357 0.201", "O 0.320 -2.192 2.621", "H -2.361 1.498 -1.358", "H 0.645 0.097 -3.374", "H 0.743 3.227 -2.269", "H 1.855 2.349 0.593", "H 1.496 -0.004 0.789", "H -1.503 0.404 2.532", "H -1.799 2.654 1.734", "H -0.165 2.185 3.427", "H -1.012 -1.402 -0.088", "H 2.067 -2.330 -1.287", "H 0.882 -1.610 -2.002", "H -0.274 -2.286 1.138", "H 0.124 -2.521 -0.441", "H 1.075 -1.580 2.609", "H -0.327 -1.769 3.209"], "intermediate 1": ["O 1.102 0.552 0.501", "Si 0.314 -0.874 0.036", "O -1.143 0.129 -0.293", "O 0.410 -1.326 -1.594", "Si -0.807 -2.168 1.650", "Si -0.443 -1.123 3.721", "F 1.777 -1.788 0.385", "O 0.040 0.405 -3.670", "O -0.973 2.002 -1.905", "O 1.022 3.028 -0.619", "H 2.009 0.388 0.797", "H -1.926 -0.391 -0.528", "H 1.139 -1.939 -1.774", "H -0.314 -3.571 1.747", "H -2.283 -2.235 1.440", "H 1.015 -1.040 4.009", "H -0.976 0.267 3.694", "H -1.089 -1.831 4.861", "H 0.907 0.657 -4.025", "H 0.228 -0.276 -2.972", "H -0.568 1.511 -2.700", "H -1.102 1.205 -1.190", "H -0.223 2.550 -1.491", "H 0.785 3.695 0.043", "H 1.098 2.172 -0.122"], "saddle 2": ["O 0.360 2.183 1.089", "Si -0.338 0.939 0.294", "O 0.213 0.591 -1.219", "O -0.877 -0.333 1.189", "Si 2.543 -0.465 1.027", "Si 4.359 0.745 1.925", "F -1.761 1.605 -0.096", "O -3.071 -1.735 0.343", "O -1.494 -0.427 -3.101", "O -3.652 -0.681 -1.853", "H 1.252 1.972 1.416", "H 1.084 0.159 -1.236", "H -0.168 -0.895 1.547", "H 3.275 -1.095 -0.148", "H 2.572 -1.653 1.974", "H 4.741 1.892 1.043", "H 5.644 0.015 2.177", "H 4.015 1.371 3.242", "H -1.566 0.188 -3.848", "H -2.295 -1.252 0.720", "H -3.783 -1.644 0.997", "H -0.834 -0.025 -2.483", "H -3.427 -1.107 -0.913", "H -2.753 -0.547 -2.389", "H -4.038 0.199 -1.696"], "intermediate 2": ["O 0.238 1.953 -1.678", "Si 1.633 1.139 -1.743", "O 1.570 -0.342 -1.062", "O 2.750 2.133 -1.109", "Si 1.042 -0.229 2.063", "Si -0.682 1.370 2.278", "F 2.012 0.848 -3.284", "O -2.053 0.449 -1.433", "O -0.644 -1.743 -1.374", "O -1.013 -2.973 0.821", "H -0.615 1.457 -1.631", "H 1.526 -0.346 -0.013", "H 3.681 1.864 -1.092", "H 0.272 -1.400 2.678", "H 1.874 0.128 3.280", "H -1.839 1.025 1.389", "H -0.249 2.730 1.826", "H -1.307 1.602 3.621", "H -0.793 -2.262 -0.487", "H -2.761 0.552 -2.092", "H -2.456 0.663 -0.573", "H -1.301 -0.971 -1.401", "H 0.261 -1.300 -1.312", "H -0.522 -2.484 1.514", "H -0.624 -3.863 0.816"], "saddle 3": ["O 0.220 1.759 -1.144", "Si 1.473 0.755 -1.323", "O 1.264 -0.702 -0.639", "O 1.802 0.637 -2.915", "Si 0.311 -0.416 2.283", "Si 1.097 1.625 3.163", "F 2.739 1.464 -0.614", "O -2.371 -1.474 -1.760", "O -0.116 -2.525 -1.706", "O -2.064 0.701 -0.153", "H -0.637 1.411 -0.784", "H 0.955 -0.695 0.448", "H 2.572 0.127 -3.207", "H -1.186 -0.146 2.376", "H 0.473 -1.343 3.465", "H 0.805 2.752 2.225", "H 2.584 1.619 3.322", "H 0.566 2.072 4.490", "H -1.097 -2.106 -1.749", "H -3.055 -2.052 -1.386", "H -2.328 -0.682 -1.163", "H 0.187 -2.696 -2.616", "H 0.501 -1.795 -1.292", "H -2.818 1.308 -0.076", "H -1.877 0.399 0.757"], "the products' complex": ["O 0.837 1.075 -2.618", "Si 1.496 0.383 -1.299", "O 1.113 -1.187 -1.156", "O 1.249 1.254 0.050", "Si -0.075 -0.829 2.476", "Si 1.997 -1.869 2.111", "F 3.084 0.407 -1.531", "O -1.847 1.067 -2.121", "O -1.520 -1.613 -1.499", "O -1.265 2.296 0.278", "H -0.150 1.145 -2.618", "H -0.900 -0.756 1.246", "H 0.359 1.664 0.190", "H 0.112 0.544 3.015", "H -0.832 -1.615 3.490", "H 2.944 -1.004 1.367", "H 1.821 -3.147 1.374", "H 2.607 -2.187 3.432", "H -1.939 -1.796 -0.643", "H -2.552 1.452 -2.664", "H -1.825 1.585 -1.282", "H -1.799 -0.695 -1.726", "H 0.150 -1.426 -1.250", "H -1.314 3.265 0.318", "H -1.750 1.986 1.060"]}, "run_times": ["search by a learned potential (OrbMol-v2) plus a model of solvation (25 atoms): 693 s on 32 vCPUs (Intel Xeon).", "convergence of saddles, with the descents to their ends, by B3LYP-D4 in C-PCM water, in PySCF, 7 runs (25 atoms): 602 to 2,851 s each on 8 vCPUs (AMD EPYC).", "relaxation of the lowest candidates by B3LYP-D4 in C-PCM water, in PySCF, 4 runs (25 atoms): 315 to 472 s each on 8 vCPUs (AMD EPYC, Intel Xeon).", "vibrations by B3LYP-D4 in C-PCM water, in PySCF, 8 runs (14 to 25 atoms): 141 to 765 s each on 16 vCPUs (AMD EPYC, Intel Xeon).", "def2-TZVPD single points in PySCF, in four functionals in SMD water, and in ωB97M-V also in C-PCM and a vacuum, 16 runs (2 to 25 atoms): 11 to 917 s each on 4 vCPUs (AMD EPYC, Intel Xeon).", "search by a learned potential (OrbMol-v2) plus a model of solvation, 2 runs (11 to 14 atoms): 148 to 238 s each on 16 vCPUs (AMD EPYC).", "relaxation of the lowest candidates by B3LYP-D4 in C-PCM water, in PySCF, 5 runs (2 to 14 atoms): 12 to 273 s each on 4 vCPUs (AMD EPYC).", "vibrations by B3LYP-D4 in C-PCM water, in PySCF, 4 runs (2 to 11 atoms): 7 to 113 s each on 4 vCPUs (AMD EPYC).", "search by a learned potential (OrbMol-v2) plus a model of solvation, 3 runs (2 to 8 atoms): 11 to 142 s each on 4 vCPUs (AMD EPYC)."]}